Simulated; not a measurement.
{"formula": "ZrGeCl6", "space_group": "C2/m", "property": "effective masses", "method": {"name": "r²SCAN+rVV10 without spin–orbit coupling or phonons, as the bare bands' conductivity masses, averaged over each edge's carriers at 300 K", "program": "The DFT code and BoltzTraP2 26.3.1", "known_error": "In our tests against HSE06 with spin–orbit coupling, r²SCAN's mean masses were 8% off for the electrons of 12 semiconductors and 13% off for the holes of nine, which were mostly too light."}, "notes": ["A carrier's mass is the harmonic mean over directions.", "The distance to the next band is the least at one k-point, among the states within 0.1 eV of the edge.", "Coordinates of k are in the reciprocal axes of the conventional cell.", "The remaining notes are on the crystal's structure and ground state.", "The gap of a halide in r²SCAN+rVV10 is typically 25 to 35% too narrow, by our tests."], "values": {"electron_mass_mₑ": 1.7, "electron_masses_by_direction_mₑ": {"at 2° from [101]": 0.65, "along b": 7.7, "at 2° from [10−1]": 7.8}, "electron_mass_within_layers_mₑ": 1.2, "electron_density_of_states_mass_mₑ": 3.5, "effective_density_of_conduction_states_at_300_K_per_cm3": 1.6e+20, "conduction_bottom_at": "zone-boundary point k = (0, 1, 0.5)", "distance_to_the_next_conduction_band_eV": 0.15, "hole_mass_mₑ": 0.57, "hole_masses_by_direction_mₑ": {"along [101]": 0.31, "along [10−1]": 0.54, "along b": 6.3}, "hole_mass_within_layers_mₑ": 0.4, "hole_density_of_states_mass_mₑ": 1.1, "effective_density_of_valence_states_at_300_K_per_cm3": 3e+19, "valence_top_at": "zone-boundary point k = (0, 0, 0.5)", "distance_to_the_next_valence_band_eV": 1.2}, "structure": {"cell": {"a": 6.373, "b": 10.812, "c": 6.348, "beta": 107.06}, "sites": [["Zr", "2a", 0, 0, 0], ["Ge", "2d", 0, 0.5, 0.5], ["Cl", "4i", 0.246, 0, 0.7646], ["Cl", "8j", 0.2329, 0.1589, 0.2405]], "relaxed_in": "r²SCAN+rVV10", "starting_structure": "a calculated one from the Alexandria database"}, "ground_state": {"method": "r²SCAN+rVV10", "program": "dft", "energy_above_hull_meV_per_atom": 35, "magnetic_order": "none"}, "run_times": {"this_property": ["r²SCAN+rVV10 single point with band energies, 5 runs (8 atoms, 45 k-points): from 4 s to 13 s (both of those: bands at 320 k-points) on 16 vCPUs, summing to 37 s.", "BoltzTraP2, band interpolation and Boltzmann transport (8 atoms, 4 bands, 599 irreducible k-points): 5 s on 4 vCPUs (AMD EPYC).", "Together these used 10 vCPU-minutes."]}}